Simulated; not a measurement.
{"material": "amorphous SiO₂/largely crystalline HfO₂ with an oxide layer of 75% In and 25% V", "family": "dipole layers between amorphous silica and largely crystalline hafnia", "design": {"dopant": "In", "codopant": "V", "share": 25}, "added_cations_1e14_per_cm2": {"In": 5.44, "V": 1.81}, "method": "Learned potentials made this structure. NEP89 quenched the two films, and PET-MAD relaxed them, and then, with every mass set to 25 u, melted the middle of the stack at 5000 K, held it at 3200 K for 4.5 ps, cooled it to 1400 K in 9 ps and then to 100 K, and relaxed it. r²SCAN at 500 eV (PAW, Γ point, dipole correction) then relaxed it for up to 12 steps, towards 0.12 eV/Å. Atoms tagged 0 stayed where the potentials put them, and those tagged 2 moved as one body. The undoped stacks' and crystalline oxides' values were calculated beforehand in the DFT code, with the same PAW files. A threshold shift is the vacuum step of a blank, which is the same stack with a layer of HfO₂, less this stack's.", "check_against_measurements": "This method missed its check: for six elements, differences between mean shifts were 0.32 V off, where 0.25 was allowed and predicting no change gives 0.44. That supports a large change's direction, and not its size. The other quantities are unchecked. No measured shift was compared for In. No measured shift was compared for V.", "limits": "There is no silicon channel, gate metal or fixed charge, and the layer was put at the interface by hand. The potentials have no explicit long-range electrostatics. PET-MAD's energies favour large dipoles more than r²SCAN's do, so it probably exaggerates differences between layers. The slab's free faces can set its gap. The melt's height is fixed by an assumed volume for each oxide, which the added thickness mostly repeats.", "note": "This is one small glass. Its step scatters from glass to glass by 0.6 to 1.2 V, depending on the layer, so only the mean of many is a prediction. A state's shares are as the DFT code divides it among the atoms, and another division would give other shares.", "zero_of_the_shifts": "The blank only adds HfO₂ to HfO₂, which should shift nothing, yet its vacuum step lies 0.26 ± 0.05 V from that of the stack with no layer, for an unknown cause. So the zero of these shifts is unsure by about that much, and those from the blank were mostly more negative than the measured ones. This layer's mean shift is negative from the blank and positive from the stack with no layer, so the calculation doesn't show which way it moves a threshold.", "threshold_shift_of_all_cells_V": {"mean": -0.093, "standard_error": 0.066, "cells": 123, "mean_from_the_stack_with_no_layer": 0.174}, "r2SCAN": {"vacuum_step_hafnia_less_silica_eV": -1.508, "slab_gap_eV": 3.124, "highest_filled_state_shares": {"Si": 0.0, "O": 0.95, "Hf": 0.04, "In": 0.0, "V": 0.0}, "lowest_empty_state_shares": {"Si": 0.02, "O": 0.34, "Hf": 0.02, "In": 0.09, "V": 0.53}, "threshold_shift_V": -0.409, "largest_force_left_eV_per_angstrom": 0.587, "dopants": {"In": {"effective_coordination_number": 4.5, "oxygen_bond_angstrom": 2.108, "share_of_its_oxygens_on_Si": 0.29, "share_of_its_oxygens_on_Hf": 0.62}, "V": {"effective_coordination_number": 3.85, "oxygen_bond_angstrom": 1.707, "share_of_its_oxygens_on_Si": 0.38, "share_of_its_oxygens_on_Hf": 0.38}}, "Si_O_Si_bridges": 43, "oxygens_on_one_Si": 10, "O_O_bonds": 0}, "structure_from_the_learned_potentials": {"cell_angstrom": [10.5, 10.5, 29.0], "elements": "Si Si O O Si O Si O O O O O Si O O O Si O O O O Si O O Si O O O O O Si O O O O O O Si O O Si O O O Si O O O O O O Si O Si O O O Si O Si Si O Si Si Si Si Si O Si O Si O O O O Hf O Hf O O Hf O O Hf Hf Hf O Hf Hf O Hf O O O O O O O O Hf Hf O O O Hf Hf O Hf O O O O O Hf O O Hf Hf O O O Hf O O O O O Hf O O O Hf Hf O O O O Hf Hf Hf O O O O O In O O O O O V O O O O In V O In O In O O In In", "tags": "1110110010101001010011110011100110001110111001110010000001111010000001102221222211111211211112222121222122122211211222111121112111222122112121211111111111111111111111", "positions_angstrom": [[9.278, 6.939, 11.458], [10.353, 2.506, 11.85], [9.251, 7.689, 10.01], [8.092, 8.083, 7.71], [0.121, 2.344, 8.969], [7.962, 9.033, 14.778], [3.524, 4.917, 7.736], [3.116, 3.634, 6.791], [3.746, 8.497, 12.667], [4.098, 6.416, 5.244], [4.339, 3.825, 11.513], [0.769, 2.7, 5.815], [4.587, 1.091, 14.486], [2.774, 8.664, 6.214], [2.64, 6.227, 7.377], [7.619, 1.436, 9.709], [5.498, 5.743, 5.876], [0.118, 3.232, 10.382], [1.29, 6.825, 5.288], [4.812, 10.078, 5.808], [4.878, 10.019, 10.743], [4.187, 5.174, 10.628], [8.141, 5.777, 11.339], [2.663, 0.82, 10.33], [6.309, 0.128, 6.002], [5.06, 5.32, 7.382], [3.083, 6.02, 11.457], [0.436, 3.404, 13.102], [3.452, 4.62, 9.294], [6.863, 2.955, 7.445], [2.055, 2.389, 6.771], [5.054, 1.672, 9.168], [0.447, 0.509, 16.12], [10.346, 6.828, 7.629], [1.585, 2.335, 8.329], [8.13, 5.674, 8.723], [8.817, 7.736, 12.798], [7.448, 2.376, 11.025], [6.22, 2.072, 12.022], [6.619, 6.899, 5.82], [1.151, 0.253, 10.656], [0.048, 0.793, 9.508], [0.301, 6.486, 11.681], [3.594, 10.123, 8.243], [2.75, 7.057, 5.983], [7.11, 3.742, 10.236], [5.658, 5.841, 10.266], [6.422, 8.63, 12.438], [6.418, 1.572, 5.243], [9.166, 7.465, 5.388], [5.145, 0.022, 13.45], [3.431, 10.082, 6.636], [10.021, 4.987, 5.878], [7.791, 7.989, 6.103], [2.642, 0.963, 6.273], [6.151, 4.342, 5.269], [6.517, 0.387, 7.587], [4.978, 9.399, 12.272], [8.755, 2.347, 11.967], [4.075, 0.406, 9.618], [5.151, 3.099, 12.674], [9.66, 3.036, 7.798], [7.223, 5.327, 10.078], [9.029, 7.041, 8.549], [10.364, 6.546, 6.018], [6.956, 3.012, 5.812], [6.589, 1.735, 8.472], [8.534, 3.008, 5.416], [9.867, 3.431, 6.223], [0.639, 1.111, 11.978], [7.406, 8.065, 13.594], [7.341, 9.453, 5.549], [6.054, 7.588, 23.751], [8.447, 9.337, 21.744], [3.247, 0.587, 23.699], [5.683, 4.206, 18.38], [5.725, 2.338, 21.94], [9.864, 0.584, 22.229], [6.054, 0.588, 23.751], [3.197, 9.338, 21.742], [0.284, 7.574, 18.324], [1.665, 9.441, 17.923], [9.684, 0.668, 20.042], [3.113, 2.317, 19.578], [0.549, 4.072, 18.254], [7.198, 9.337, 23.329], [9.314, 7.594, 20.012], [8.348, 2.406, 19.552], [4.612, 7.588, 22.225], [5.82, 1.819, 15.299], [2.371, 9.447, 15.979], [1.248, 9.261, 14.269], [0.551, 7.665, 16.288], [5.725, 5.837, 21.939], [3.196, 2.339, 21.742], [0.805, 0.584, 23.755], [3.196, 5.841, 21.742], [4.667, 2.355, 18.232], [8.495, 4.088, 23.703], [8.352, 5.699, 19.644], [1.95, 5.835, 23.329], [6.054, 4.089, 23.753], [0.475, 9.336, 21.941], [9.758, 2.387, 18.026], [7.199, 5.837, 23.33], [1.95, 2.335, 23.329], [9.696, 5.779, 18.157], [7.199, 2.336, 23.33], [0.804, 4.085, 23.757], [3.245, 4.087, 23.698], [1.723, 7.624, 19.777], [1.892, 4.111, 19.761], [8.446, 2.338, 21.745], [2.152, 6.133, 15.833], [7.2, 0.782, 19.684], [3.246, 7.588, 23.701], [9.862, 7.585, 22.23], [4.613, 4.088, 22.225], [4.318, 0.519, 20.117], [9.68, 4.057, 20.055], [6.734, 8.904, 18.748], [2.984, 5.866, 19.612], [0.474, 5.835, 21.943], [4.208, 9.392, 17.924], [6.775, 6.086, 18.536], [4.278, 7.587, 20.067], [0.474, 2.336, 21.944], [2.973, 9.355, 19.626], [4.384, 4.162, 20.07], [1.595, 6.375, 13.966], [0.806, 7.585, 23.754], [1.951, 9.334, 23.328], [9.862, 4.085, 22.23], [5.998, 4.186, 13.545], [8.495, 7.588, 23.704], [8.496, 0.586, 23.702], [4.246, 5.728, 18.003], [8.34, 9.513, 19.623], [4.614, 0.589, 22.226], [0.471, 0.672, 18.348], [5.724, 9.338, 21.939], [9.657, 9.376, 18.09], [8.446, 5.839, 21.744], [3.954, 5.399, 14.938], [6.594, 6.81, 14.328], [0.212, 2.469, 15.345], [6.117, 4.765, 16.252], [4.04, 2.347, 13.586], [7.333, 0.374, 16.89], [7.11, 3.994, 19.86], [1.759, 2.295, 18.018], [5.628, 5.368, 14.795], [3.293, 7.735, 16.023], [1.11, 9.209, 10.97], [1.677, 5.913, 17.916], [7.229, 2.866, 17.646], [5.323, 7.56, 18.152], [7.315, 1.864, 16.195], [8.669, 2.172, 15.198], [9.898, 9.208, 15.271], [0.944, 4.188, 16.14], [5.622, 0.378, 18.401], [1.853, 0.582, 19.849], [3.507, 0.495, 15.497], [1.776, 8.085, 12.551], [1.56, 5.027, 12.426]]}, "structure_after_r2SCAN": {"cell_angstrom": [10.5, 10.5, 29.0], "elements": "Si Si O O Si O Si O O O O O Si O O O Si O O O O Si O O Si O O O O O Si O O O O O O Si O O Si O O O Si O O O O O O Si O Si O O O Si O Si Si O Si Si Si Si Si O Si O Si O O O O Hf O Hf O O Hf O O Hf Hf Hf O Hf Hf O Hf O O O O O O O O Hf Hf O O O Hf Hf O Hf O O O O O Hf O O Hf Hf O O O Hf O O O O O Hf O O O Hf Hf O O O O Hf Hf Hf O O O O O In O O O O O V O O O O In V O In O In O O In In", "tags": "1110110010101001010011110011100110001110111001110010000001111010000001102221222211111211211112222121222122122211211222111121112111222122112121211111111111111111111111", "positions_angstrom": [[9.258, 6.935, 11.366], [10.374, 2.518, 11.815], [9.364, 7.74, 9.952], [8.092, 8.083, 7.71], [0.116, 2.3, 8.94], [8.555, 9.448, 14.569], [3.524, 4.917, 7.736], [3.116, 3.634, 6.791], [4.474, 8.339, 12.47], [4.098, 6.416, 5.244], [4.161, 4.234, 11.639], [0.769, 2.7, 5.815], [4.92, 1.431, 14.356], [2.774, 8.664, 6.214], [2.64, 6.227, 7.377], [7.602, 1.559, 9.736], [5.498, 5.743, 5.876], [0.117, 3.17, 10.333], [1.29, 6.825, 5.288], [4.812, 10.078, 5.808], [5.02, 10.158, 10.643], [4.084, 5.412, 10.512], [7.768, 6.229, 11.312], [2.694, 0.851, 10.347], [6.309, 0.128, 6.002], [5.06, 5.32, 7.382], [2.948, 6.372, 11.131], [0.677, 3.414, 12.952], [3.397, 4.614, 9.291], [6.863, 2.955, 7.445], [2.055, 2.389, 6.771], [5.029, 1.75, 9.09], [0.998, 0.837, 15.795], [10.346, 6.828, 7.629], [1.585, 2.335, 8.329], [8.13, 5.674, 8.723], [9.153, 7.91, 12.667], [7.456, 2.546, 11.024], [6.129, 2.332, 11.927], [6.619, 6.899, 5.82], [1.179, 0.24, 10.627], [0.088, 0.73, 9.452], [-0.05, 5.901, 11.427], [3.594, 10.123, 8.243], [2.75, 7.057, 5.983], [7.141, 3.927, 10.285], [5.543, 5.966, 10.06], [6.924, 9.308, 12.398], [6.418, 1.572, 5.243], [9.166, 7.465, 5.388], [4.98, 0.246, 13.292], [3.431, 10.082, 6.636], [10.021, 4.987, 5.878], [7.791, 7.989, 6.103], [2.642, 0.963, 6.273], [6.151, 4.342, 5.269], [6.517, 0.387, 7.587], [5.341, 9.628, 12.161], [8.759, 2.466, 11.978], [4.089, 0.476, 9.572], [5.213, 3.492, 12.602], [9.66, 3.036, 7.798], [7.118, 5.498, 10.03], [9.029, 7.041, 8.549], [10.364, 6.546, 6.018], [6.956, 3.012, 5.812], [6.589, 1.735, 8.472], [8.534, 3.008, 5.416], [9.867, 3.431, 6.223], [0.552, 1.056, 11.938], [7.846, 8.5, 13.463], [7.341, 9.453, 5.549], [6.553, 8.016, 23.384], [8.945, 9.765, 21.377], [3.745, 1.015, 23.332], [6.173, 4.602, 18.015], [6.224, 2.766, 21.573], [10.362, 1.012, 21.862], [6.552, 1.016, 23.385], [3.696, 9.767, 21.375], [0.769, 7.996, 18.005], [2.147, 9.8, 17.634], [10.177, 1.102, 19.68], [3.604, 2.733, 19.213], [1.037, 4.491, 17.921], [7.696, 9.765, 22.962], [9.808, 8.013, 19.65], [8.842, 2.817, 19.167], [5.111, 8.016, 21.858], [6.364, 2.04, 14.83], [2.95, 9.793, 15.756], [1.956, 9.599, 13.96], [1.045, 8.065, 15.954], [6.224, 6.265, 21.572], [3.695, 2.767, 21.375], [1.303, 1.012, 23.388], [3.695, 6.269, 21.376], [5.158, 2.765, 17.876], [8.993, 4.517, 23.336], [8.842, 6.12, 19.268], [2.448, 6.263, 22.963], [6.552, 4.517, 23.386], [0.973, 9.764, 21.575], [10.255, 2.786, 17.636], [7.698, 6.265, 22.963], [2.448, 2.763, 22.963], [10.186, 6.199, 17.795], [7.697, 2.765, 22.963], [1.303, 4.514, 23.391], [3.743, 4.516, 23.331], [2.212, 8.019, 19.46], [2.39, 4.521, 19.417], [8.945, 2.767, 21.378], [2.504, 6.511, 15.501], [7.687, 1.21, 19.31], [3.745, 8.016, 23.334], [10.36, 8.013, 21.863], [5.112, 4.517, 21.858], [4.822, 0.928, 19.75], [10.176, 4.473, 19.677], [7.215, 9.295, 18.433], [3.482, 6.273, 19.262], [0.973, 6.264, 21.576], [4.687, 9.751, 17.581], [7.287, 6.481, 18.129], [4.786, 7.998, 19.71], [0.972, 2.764, 21.578], [3.473, 9.744, 19.289], [4.885, 4.569, 19.71], [1.835, 6.671, 13.627], [1.304, 8.013, 23.388], [2.449, 9.762, 22.962], [10.36, 4.513, 21.864], [6.236, 4.604, 13.206], [8.994, 8.016, 23.337], [8.994, 1.014, 23.335], [4.751, 6.117, 17.676], [8.82, 9.938, 19.263], [5.112, 1.017, 21.86], [0.968, 1.065, 18.005], [6.223, 9.766, 21.572], [10.154, 9.796, 17.765], [8.945, 6.268, 21.378], [4.306, 5.799, 14.607], [6.912, 7.324, 14.176], [0.718, 2.802, 15.1], [6.488, 5.115, 15.87], [4.247, 2.749, 13.666], [7.795, 0.729, 16.598], [7.615, 4.406, 19.471], [2.246, 2.713, 17.666], [5.973, 5.812, 14.468], [3.77, 8.041, 15.739], [1.273, 9.187, 10.949], [2.161, 6.319, 17.587], [7.707, 3.245, 17.235], [5.828, 7.945, 17.78], [7.803, 2.185, 15.828], [9.186, 2.402, 14.883], [10.533, 9.59, 14.804], [1.408, 4.594, 15.799], [6.092, 0.778, 18.031], [2.358, 0.992, 19.487], [4.052, 0.932, 15.595], [2.471, 8.262, 12.319], [1.597, 5.17, 12.241]]}, "run_times": ["melt and quench of 2 cells with the learned potential PET-MAD, 64 runs (166 atoms): 2,128 to 5,548 s each on 4 vCPUs (AMD EPYC, Intel Xeon).", "r²SCAN relaxation, 127 runs (166 atoms): 118 to 1,987 s each on 16 vCPUs (AMD EPYC, Intel Xeon).", "HSE06 single point, 4 runs (166 atoms): 522 to 996 s each on 16 vCPUs (AMD EPYC, Intel Xeon)."]}